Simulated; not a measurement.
{"material": "amorphous SiO₂/largely crystalline HfO₂ with an oxide layer of 50% Mo and 50% P", "family": "dipole layers between amorphous silica and largely crystalline hafnia", "design": {"dopant": "Mo", "codopant": "P", "share": 50}, "added_cations_1e14_per_cm2": {"Mo": 3.63, "P": 3.63}, "method": "Learned potentials made this structure. NEP89 quenched the two films, and PET-MAD relaxed them, and then, with every mass set to 25 u, melted the middle of the stack at 5000 K, held it at 3200 K for 4.5 ps, cooled it to 1400 K in 9 ps and then to 100 K, and relaxed it. r²SCAN at 500 eV (PAW, Γ point, dipole correction) then relaxed it for up to 12 steps, towards 0.12 eV/Å. Atoms tagged 0 stayed where the potentials put them, and those tagged 2 moved as one body. The undoped stacks' and crystalline oxides' values were calculated beforehand in the DFT code, with the same PAW files. A threshold shift is the vacuum step of a blank, which is the same stack with a layer of HfO₂, less this stack's. In trials with P alone, no chain of bonds joined the silica to the hafnia in 3 of 16 cells. The shift of such a cell is that of two separate faces with the oxide between them, and not of a bonded gate stack.", "check_against_measurements": "This method missed its check: for six elements, differences between mean shifts were 0.32 V off, where 0.25 was allowed and predicting no change gives 0.44. That supports a large change's direction, and not its size. The other quantities are unchecked. No measured shift was compared for Mo. No measured shift was compared for P.", "limits": "There is no silicon channel, gate metal or fixed charge, and the layer was put at the interface by hand. The potentials have no explicit long-range electrostatics. PET-MAD's energies favour large dipoles more than r²SCAN's do, so it probably exaggerates differences between layers. The slab's free faces can set its gap. The melt's height is fixed by an assumed volume for each oxide, which the added thickness mostly repeats.", "note": "This is one small glass. Its step scatters from glass to glass by 0.6 to 1.2 V, depending on the layer, so only the mean of many is a prediction. A state's shares are as the DFT code divides it among the atoms, and another division would give other shares.", "zero_of_the_shifts": "The blank only adds HfO₂ to HfO₂, which should shift nothing, yet its vacuum step lies 0.26 ± 0.05 V from that of the stack with no layer, for an unknown cause. So the zero of these shifts is unsure by about that much, and those from the blank were mostly more negative than the measured ones.", "threshold_shift_of_all_cells_V": {"mean": -0.335, "standard_error": 0.084, "cells": 124, "mean_from_the_stack_with_no_layer": -0.061}, "r2SCAN": {"vacuum_step_hafnia_less_silica_eV": -2.162, "slab_gap_eV": 2.09, "highest_filled_state_shares": {"O": 0.94, "Si": 0.0, "Hf": 0.01, "Mo": 0.0, "P": 0.05}, "lowest_empty_state_shares": {"O": 0.38, "Si": 0.0, "Hf": 0.03, "Mo": 0.57, "P": 0.02}, "threshold_shift_V": 1.135, "largest_force_left_eV_per_angstrom": 1.376, "dopants": {"Mo": {"effective_coordination_number": 3.8, "oxygen_bond_angstrom": 1.772, "share_of_its_oxygens_on_Si": 0.06, "share_of_its_oxygens_on_Hf": 0.44}, "P": {"effective_coordination_number": 3.92, "oxygen_bond_angstrom": 1.528, "share_of_its_oxygens_on_Si": 0.07, "share_of_its_oxygens_on_Hf": 0.6}}, "Si_O_Si_bridges": 47, "oxygens_on_one_Si": 2, "O_O_bonds": 0}, "structure_from_the_learned_potentials": {"cell_angstrom": [10.5, 10.5, 31.0], "elements": "O Si O Si O O O O O O Si O Si O O O O Si O Si O O O Si O O Si O O O O Si Si Si O O Si O Si O O O O O O O Si Si Si O Si O Si Si O Si O O O O Si O Si Si O O O O O O Si O O Hf O O O O O O O Hf O O Hf O O Hf Hf Hf Hf O O O O O Hf O O O O O Hf O Hf Hf Hf O Hf O Hf Hf O O O Hf O Hf Hf O O O O Hf O O O O O O Hf O O Hf O O Hf O O Hf Hf O O O O Mo O P O P O O Mo O Mo O O Mo O O O O O O P O O O O O O O P O", "tags": "100011000101101101011011100110011111000111001110001001111000010000000100112112122211122211122211212112212121122112112112212212222112221121122211111111111111111111111111111111", "positions_angstrom": [[1.033, 3.172, 10.459], [8.499, 0.38, 6.643], [6.005, 5.307, 8.235], [9.253, 5.872, 7.178], [7.59, 1.882, 12.236], [6.942, 3.671, 10.184], [2.183, 1.842, 8.423], [8.112, 10.235, 8.086], [0.698, 2.908, 6.503], [6.202, 8.972, 9.462], [9.8, 2.844, 7.35], [9.539, 5.501, 10.74], [0.991, 1.895, 9.482], [5.594, 0.103, 7.616], [2.827, 3.331, 12.256], [9.285, 0.206, 11.313], [1.512, 9.627, 8.092], [6.554, 8.409, 10.936], [10.091, 1.973, 8.687], [9.282, 6.954, 10.08], [4.404, 4.103, 10.094], [7.318, 10.379, 5.631], [6.929, 0.902, 10.006], [4.19, 4.05, 11.741], [6.913, 9.674, 11.907], [7.854, 5.862, 6.345], [1.434, 7.113, 6.328], [1.091, 9.47, 12.215], [2.639, 8.504, 10.06], [1.994, 0.681, 6.063], [9.397, 4.352, 7.716], [1.508, 8.253, 11.228], [0.343, 0.327, 11.739], [1.227, 3.101, 12.074], [9.551, 6.453, 13.243], [5.215, 7.655, 11.448], [5.011, 2.874, 6.428], [5.503, 6.865, 6.127], [4.252, 7.87, 6.135], [7.908, 7.518, 10.762], [2.426, 7.268, 12.135], [1.111, 0.562, 10.333], [9.069, 6.907, 8.441], [4.816, 9.271, 5.419], [0.136, 7.785, 10.486], [4.216, 5.507, 12.429], [7.024, 3.335, 11.808], [2.5, 8.381, 8.484], [2.096, 2.129, 6.819], [8.59, 2.023, 6.62], [4.022, 7.082, 12.39], [5.71, 4.23, 5.847], [5.738, 3.947, 9.111], [9.465, 5.128, 12.332], [8.033, 4.38, 12.519], [7.7, 0.515, 11.418], [0.264, 4.222, 12.713], [1.685, 7.072, 7.948], [0.053, 6.23, 6.21], [9.991, 10.393, 6.337], [1.025, 9.971, 6.562], [5.501, 3.334, 12.341], [6.66, 10.376, 8.798], [6.28, 5.552, 6.634], [3.852, 8.416, 7.602], [5.303, 1.534, 5.546], [3.381, 3.003, 6.394], [5.571, 2.79, 7.972], [1.128, 8.597, 5.734], [0.719, 1.641, 12.637], [5.718, 0.02, 5.993], [2.946, 6.941, 5.643], [1.306, 2.414, 21.365], [8.334, 9.308, 20.179], [6.398, 9.112, 23.761], [6.897, 2.607, 20.305], [2.538, 7.943, 20.6], [6.396, 3.866, 23.762], [2.905, 0.051, 19.81], [8.149, 3.539, 25.573], [8.148, 8.791, 25.574], [4.646, 4.98, 24.056], [9.246, 9.217, 13.505], [1.23, 10.369, 21.916], [10.197, 1.304, 21.522], [9.897, 9.114, 23.757], [1.155, 1.097, 25.521], [8.147, 10.228, 24.047], [2.978, 10.106, 17.395], [2.891, 1.329, 21.448], [5.19, 3.693, 19.395], [9.9, 1.139, 23.566], [4.649, 1.097, 25.52], [2.894, 3.867, 23.763], [7.554, 6.863, 17.762], [5.322, 5.266, 17.037], [4.649, 10.227, 24.048], [4.55, 10.453, 21.933], [1.145, 3.537, 25.581], [4.088, 8.539, 18.376], [5.995, 2.762, 17.855], [6.398, 6.39, 23.571], [2.897, 7.643, 25.152], [8.113, 5.221, 21.98], [2.897, 2.39, 25.148], [3.047, 6.112, 21.316], [9.898, 2.393, 25.149], [4.89, 7.59, 21.49], [1.144, 9.294, 19.955], [1.143, 8.79, 25.575], [1.147, 4.978, 24.055], [9.757, 6.377, 21.452], [10.11, 8.146, 20.585], [2.9, 1.144, 23.56], [8.177, 0.17, 21.819], [3.972, 6.56, 17.641], [4.643, 3.537, 25.576], [6.331, 6.173, 21.352], [4.417, 9.064, 20.295], [9.9, 3.862, 23.762], [8.14, 1.1, 25.518], [1.083, 5.713, 21.971], [1.154, 6.35, 25.524], [1.146, 10.23, 24.047], [1.385, 9.138, 18.062], [2.902, 6.393, 23.568], [2.896, 9.118, 23.766], [9.897, 6.389, 23.571], [8.149, 6.349, 25.526], [9.196, 2.975, 21.123], [6.264, 1.088, 21.399], [6.396, 1.14, 23.562], [4.649, 8.787, 25.574], [6.398, 7.641, 25.152], [4.534, 2.332, 20.859], [6.31, 10.0, 20.11], [9.898, 7.646, 25.15], [4.693, 4.998, 21.965], [10.02, 0.176, 19.892], [6.395, 2.392, 25.146], [8.149, 4.979, 24.053], [4.648, 6.347, 25.53], [8.926, 2.917, 18.352], [0.913, 3.386, 18.413], [7.958, 9.409, 15.726], [6.967, 6.013, 16.412], [8.434, 9.326, 18.204], [5.784, 1.555, 16.909], [3.407, 3.301, 18.433], [2.2, 4.205, 18.701], [2.229, 4.609, 20.165], [0.023, 2.984, 15.772], [0.096, 2.12, 17.174], [7.736, 7.594, 21.002], [8.449, 3.833, 19.759], [1.594, 1.187, 17.034], [5.222, 7.698, 16.167], [9.048, 7.833, 14.46], [3.471, 9.428, 15.571], [4.316, 7.847, 13.812], [2.95, 7.002, 15.837], [10.243, 7.799, 15.652], [7.948, 4.639, 16.295], [7.011, 0.601, 17.401], [3.985, 7.994, 15.306], [9.562, 5.248, 19.754], [7.386, 6.94, 14.832], [9.41, 0.681, 16.851], [4.464, 5.8, 19.564], [6.875, 4.95, 19.681], [5.795, 1.799, 15.476], [4.577, 0.8, 17.525], [8.189, 10.18, 16.96], [2.24, 5.457, 17.826]]}, "structure_after_r2SCAN": {"cell_angstrom": [10.5, 10.5, 31.0], "elements": "O Si O Si O O O O O O Si O Si O O O O Si O Si O O O Si O O Si O O O O Si Si Si O O Si O Si O O O O O O O Si Si Si O Si O Si Si O Si O O O O Si O Si Si O O O O O O Si O O Hf O O O O O O O Hf O O Hf O O Hf Hf Hf Hf O O O O O Hf O O O O O Hf O Hf Hf Hf O Hf O Hf Hf O O O Hf O Hf Hf O O O O Hf O O O O O O Hf O O Hf O O Hf O O Hf Hf O O O O Mo O P O P O O Mo O Mo O O Mo O O O O O O P O O O O O O O P O", "tags": "100011000101101101011011100110011111000111001110001001111000010000000100112112122211122211122211212112212121122112112112212212222112221121122211111111111111111111111111111111", "positions_angstrom": [[1.011, 3.14, 10.468], [8.499, 0.38, 6.643], [6.005, 5.307, 8.235], [9.253, 5.872, 7.178], [7.592, 1.869, 12.224], [6.94, 3.679, 10.189], [2.183, 1.842, 8.423], [8.112, 10.235, 8.086], [0.698, 2.908, 6.503], [6.197, 8.984, 9.5], [9.8, 2.844, 7.35], [9.492, 5.486, 10.775], [0.986, 1.877, 9.472], [5.594, 0.103, 7.616], [2.808, 3.251, 12.247], [9.276, 0.126, 11.401], [1.512, 9.627, 8.092], [6.591, 8.413, 10.957], [10.091, 1.973, 8.687], [9.314, 6.94, 10.082], [4.383, 4.025, 10.055], [7.318, 10.379, 5.631], [6.955, 0.899, 10.008], [4.157, 3.953, 11.684], [6.897, 9.68, 11.936], [7.854, 5.862, 6.345], [1.434, 7.113, 6.328], [1.086, 9.43, 12.214], [2.683, 8.496, 10.065], [1.994, 0.681, 6.063], [9.397, 4.352, 7.716], [1.574, 8.226, 11.241], [0.346, 0.281, 11.73], [1.204, 3.05, 12.073], [9.483, 6.334, 13.351], [5.301, 7.621, 11.549], [5.011, 2.874, 6.428], [5.503, 6.865, 6.127], [4.252, 7.87, 6.135], [7.972, 7.572, 10.769], [2.547, 7.35, 12.208], [1.072, 0.53, 10.313], [9.069, 6.907, 8.441], [4.816, 9.271, 5.419], [0.217, 7.687, 10.511], [4.167, 5.417, 12.301], [6.995, 3.309, 11.795], [2.5, 8.381, 8.484], [2.096, 2.129, 6.819], [8.59, 2.023, 6.62], [4.107, 6.988, 12.435], [5.71, 4.23, 5.847], [5.738, 3.947, 9.111], [9.421, 5.063, 12.344], [7.98, 4.348, 12.548], [7.705, 0.493, 11.42], [0.223, 4.159, 12.717], [1.685, 7.072, 7.948], [0.053, 6.23, 6.21], [9.991, 10.393, 6.337], [1.025, 9.971, 6.562], [5.463, 3.252, 12.318], [6.66, 10.376, 8.798], [6.28, 5.552, 6.634], [3.852, 8.416, 7.602], [5.303, 1.534, 5.546], [3.381, 3.003, 6.394], [5.571, 2.79, 7.972], [1.128, 8.597, 5.734], [0.716, 1.588, 12.631], [5.718, 0.02, 5.993], [2.946, 6.941, 5.643], [1.354, 1.297, 21.496], [8.384, 8.108, 20.258], [6.51, 7.988, 23.971], [6.915, 1.484, 20.445], [2.659, 6.946, 20.956], [6.507, 2.742, 23.973], [2.983, -1.03, 20.037], [8.26, 2.416, 25.784], [8.26, 7.667, 25.784], [4.758, 3.856, 24.266], [9.196, 9.035, 13.654], [1.317, 9.261, 22.142], [10.255, 0.153, 21.724], [10.008, 7.99, 23.968], [1.266, -0.027, 25.731], [8.258, 9.104, 24.258], [2.984, 9.189, 17.677], [2.963, 0.246, 21.649], [5.161, 2.69, 19.856], [10.012, 0.015, 23.777], [4.76, -0.027, 25.73], [3.006, 2.743, 23.973], [7.535, 6.428, 18.756], [5.941, 4.647, 17.163], [4.76, 9.103, 24.259], [4.65, 9.32, 22.138], [1.257, 2.413, 25.791], [4.115, 7.479, 18.582], [5.719, 2.021, 18.07], [6.509, 5.266, 23.781], [3.008, 6.519, 25.363], [8.258, 4.074, 22.207], [3.008, 1.266, 25.358], [3.145, 5.088, 21.439], [10.009, 1.269, 25.359], [5.027, 6.491, 21.629], [1.214, 8.17, 20.192], [1.254, 7.666, 25.785], [1.259, 3.854, 24.266], [9.909, 5.245, 21.674], [10.212, 6.882, 20.551], [3.011, 0.02, 23.771], [8.258, -0.983, 22.014], [4.292, 5.619, 17.642], [4.754, 2.414, 25.787], [6.535, 5.163, 21.627], [4.518, 7.98, 20.467], [10.012, 2.738, 23.972], [8.252, -0.024, 25.728], [1.233, 4.504, 22.214], [1.265, 5.226, 25.735], [1.257, 9.106, 24.258], [1.47, 8.117, 18.302], [3.013, 5.269, 23.779], [3.007, 7.994, 23.976], [10.008, 5.265, 23.781], [8.26, 5.225, 25.736], [9.186, 1.796, 21.393], [6.375, -0.051, 21.601], [6.507, 0.016, 23.772], [4.76, 7.663, 25.784], [6.51, 6.517, 25.363], [4.647, 1.217, 21.256], [6.408, 8.892, 20.31], [10.009, 6.522, 25.36], [4.808, 3.908, 22.084], [10.079, -1.032, 20.158], [6.507, 1.268, 25.356], [8.261, 3.855, 24.264], [4.759, 5.223, 25.74], [9.075, 1.789, 18.634], [0.916, 2.716, 18.38], [7.862, 8.803, 15.884], [7.584, 5.444, 17.268], [8.467, 8.748, 18.325], [5.598, 0.721, 17.236], [3.212, 2.327, 19.222], [2.246, 3.433, 18.755], [1.944, 4.359, 19.907], [0.234, 2.114, 15.854], [0.197, 1.302, 17.286], [7.98, 6.544, 21.528], [8.504, 2.696, 20.025], [1.631, 0.294, 17.343], [5.405, 7.07, 16.343], [9.217, 7.671, 14.647], [3.475, 8.622, 15.847], [4.516, 7.405, 13.977], [3.264, 6.132, 15.866], [10.616, 7.808, 15.547], [8.683, 4.177, 17.516], [7.064, 0.078, 17.556], [4.176, 7.302, 15.481], [9.686, 4.028, 20.061], [8.163, 6.276, 15.812], [9.404, -0.001, 16.804], [4.499, 4.747, 19.656], [6.952, 3.866, 19.985], [5.357, 0.845, 15.81], [4.652, -0.184, 18.038], [8.163, 9.584, 17.112], [2.778, 4.22, 17.568]]}, "run_times": ["melt and quench of 2 cells with the learned potential PET-MAD, 64 runs (174 atoms): 2,265 to 5,448 s each on 4 vCPUs (AMD EPYC, Intel Xeon).", "r²SCAN relaxation, 127 runs (174 atoms): 117 to 1,138 s each on 16 vCPUs (AMD EPYC, Intel Xeon).", "HSE06 single point, 4 runs (174 atoms): 547 to 857 s each on 16 vCPUs (AMD EPYC)."]}